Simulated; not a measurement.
{"formula": "U6Co12Ge4C", "space_group": "Im-3m", "property": "magnetic ground state among collinear orders", "method": {"name": "r²SCAN", "program": "dft", "known_error": "On compounds of Ce, Yb and the actinides in our tests, it told rightly whether a magnet has a net moment or is an antiferromagnet in 29 of 41, and gave moments to 30 of 43 that have no magnetic order. Its competing phases and elements may have used any of our builds. Put on one zero, their energies agreed within 0.13 meV per atom in nine of ten, but about one magnetic run in fifty ended in another state."}, "notes": ["The moments are spins alone, and a site's is that within a sphere whose radius is about 0.4 of its atom's shortest bond.", "The values with spin–orbit coupling rest on a further run, with no atom moved and the spins started along c. All the others leave it out. A small change in an actinide's spin doesn't show that the coupling matters little.", "Moments that are too large can reverse the polarisation's sign, as they do in iron.", "A partly filled 5f shell has several states in r²SCAN, and a calculation can end in one that is up to 0.1 eV per atom above the lowest, with another gap and another ranking of the magnetic orders. In our tests, r²SCAN's volumes for metals with moments on uranium ran from 4% too small to 7% too large.", "The moments on uranium are the spins alone, without the orbital moment, which opposes the spin and is usually as large or larger. The real moments on uranium, and their order, may be quite different, and in many such metals they vanish.", "In our tests r²SCAN made most magnetic metals' net moments too large, a few by over half. A weak moment can be several times too large, and even a large one may not be real.", "DFT can miss strong correlation in the 5f bands of uranium, so the real states at the Fermi level may be quite different."], "caution": "Some of these results are doubtful; see the notes after them.", "values": {"magnetic_order": "ferrimagnetic", "kind_of_order_is_decided_in_this_method": true, "net_moment_μB_per_formula_unit": 2.09, "magnetisation_T": 0.074, "site_moments_μB": {"U": -1.51, "Co": 1.32, "Ge": 0.06, "C": 0.11}, "spin_polarisation_at_fermi_level_percent": -17, "with_spin_orbit": {"sizes_of_spin_moments_μB": {"U": 1.35, "Co": 1.26}, "net_spin_moment_μB_per_formula_unit": 2.61}, "without_it_on_the_same_k_points": {"sizes_of_spin_moments_μB": {"U": 1.51, "Co": 1.32}, "net_spin_moment_μB_per_formula_unit": 2.15}, "list_of_orders": [{"order": "the ground state's order (spins opposed in none of the Co–Co pairs at 2.54 Å and all of the Co–U pairs at 2.65 Å)", "energy_meV_per_magnetic_atom": 0}, {"order": "spins opposed in 1/3 of the Co–Co pairs at 2.54 Å and all of the Co–U pairs at 2.65 Å", "energy_meV_per_magnetic_atom": 16.0}, {"order": "spins opposed in 1/3 of the Co–Co pairs at 2.54 Å and 2/3 of the Co–U pairs at 2.65 Å (1.1 to 1.4 μB on U and 0.3 to 1.0 μB on Co)", "energy_meV_per_magnetic_atom": 70}, {"order": "spins opposed in all of the Co–Co pairs at 2.54 Å and all of the Co–U pairs at 2.65 Å (1.1 μB on U and 0.7 μB on Co)", "energy_meV_per_magnetic_atom": 96}]}, "structure": {"cell": {"a": 8.717}, "sites": [["U", "12e", 0.2831, 0, 0], ["Co", "24h", 0, 0.3494, 0.3494], ["Ge", "8c", 0.25, 0.25, 0.25], ["C", "2a", 0, 0, 0]], "relaxed_in": "r²SCAN", "starting_structure": "a calculated one from the Materials Project"}, "measured": ["Measurements find no magnetic order, down to 2 K, by SQUID magnetometry, on a polycrystal (Soudé et al., Journal of Alloys and Compounds, 2011)."], "ground_state": {"method": "r²SCAN", "program": "dft", "energy_above_hull_meV_per_atom": 0}, "notes_on_the_results": {"notes": ["By their coarse meshes of k-points, the list's energies can be several meV off.", "The polarisation is averaged over about 0.1 eV, and is negative since it favours the minority spin.", "Spins are parallel out to 2.63 Å, and opposed in all of the Co–U pairs at 2.65 Å and in all at 3.10 Å.", "This is the lowest state found from 79 collinear starts. The list's distances and energies, per U or Co atom, are from rougher runs with fewer k-points, on the structure relaxed from parallel spins. Some spins of a parallel start turned over by themselves, so there is no relaxed parallel state to compare with. The list leaves out further states, from +70 up."]}}